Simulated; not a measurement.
{"formula": "CdSc2Se4", "space_group": "Fd-3m", "property": "point defect", "of": {"defect": "Se vacancy"}, "method": {"name": "DD-RSH-CAM supercell at one k-point, with the atoms held where r²SCAN+rVV10 left them after a search in PBEsol, and corrected for its size", "program": "VASP 6.6.1, with our DFT code for the band gap and the permittivities, and pydefect 0.10.1 for the correction", "known_error": "Seven anion vacancies' levels were 0.2 eV from measured ones on average."}, "notes": ["Charges from +2 to 0 were calculated, in a supercell of 56 atoms whose images lie 11.2 Å apart. There, at one mean-value k-point, away from Γ, VASP relaxed eight defect structures with PBEsol, and then, with r²SCAN+rVV10, the best at each charge that the defect held. A relaxation stops, often at its first step in the second functional, once it is predicted to gain under 4 meV more in the first or 8 meV in the second, and that gain is counted. One that runs out of steps may have up to 50 meV left. The size correction (after Kumagai and Oba) uses a static permittivity of 15.5.", "Only the nearest neighbours are listed, so longer bonds may be left out."], "caution": "Some of these results are doubtful; see the notes after them.", "structure": {"origin_choice": 2, "cell": {"a": 11.229}, "sites": [["Cd", "8a", 0.125, 0.125, 0.125], ["Sc", "16d", 0.5, 0.5, 0.5], ["Se", "32e", 0.2596, 0.2596, 0.2596]], "relaxed_in": "r²SCAN+rVV10", "starting_structure": "a calculated one from the Materials Project"}, "values": {"host_band_gap_eV": 1.7, "stable_charges": [2, 0], "further_charges_may_be_stable": true, "transition_levels": [{"charges": "+2/0", "above_valence_band_eV": 1.42, "below_conduction_band_eV": 0.28}]}, "ground_state": {"method": "r²SCAN+rVV10", "program": "our DFT code", "energy_above_hull_meV_per_atom": 0, "magnetic_order": "none"}, "notes_on_the_results": {"notes": ["VASP then ran DD-RSH-CAM on two of the defect's structures and on the perfect cell, with the atoms held. Those are the states that were stable in r²SCAN or might become so, and the hybrid hasn't tested any other charge. The valence-band top is the perfect cell's highest level, moved by r²SCAN's step from its k-point to the true top, and the gap of 1.7 eV is DD-RSH-CAM's by our DFT code. DD-RSH-CAM's share of exact exchange falls from 100% at short range to 13% at long range, which is the inverse of the crystal's electronic permittivity, and is half way between at 0.4 Å.", "As the Fermi level rises through the gap, the defect's charge goes from +2 to 0. (+2/0) lies 1.42 eV above the valence-band top and 0.28 eV below the conduction-band bottom. It takes more than one electron at once (negative U), and there the charge +1 lies 0.23 eV higher by a hydrogen-like estimate. No negative state was found to be stable in the gap.", "Counting from the valence-band top, the study from r²SCAN+rVV10's energies, in HSE06's gap of 1.4 eV, has (+2/0) at 1.01 eV. That puts (+2/0) 0.35 eV below HSE06's conduction-band bottom.", "At a charge of +2, its nearest Cd (at first 2.62 Å away) moves about 0.8 Å outwards, and its 3 nearest Sc (at first 2.70 Å away) move about 0.4 Å outwards. At a charge of 0, one Cd atom nearby moves 1.5 Å towards the site, and then has 3 Se at 3.26 to 3.38 Å and 3 Sc at 3.55 to 3.64 Å.", "No run was made at a negative charge, since the search stops where PBEsol shows no level of the defect's own for more electrons, so such a state isn't ruled out.", "The remaining notes are on the crystal's structure and ground state.", "At its size, the gap in r²SCAN+rVV10 is typically 20 to 40% too narrow, by our tests, and can be under half the real one."]}, "run_times": {"this_property": ["Our DFT code, r²SCAN DFPT permittivity and Born charges with their ground state (14 atoms, 4×4×4 k-mesh, 6×6×6 k-mesh for the density and further k-points of its own for the field's response): 36 s on 16 vCPUs (AMD EPYC).", "Our DFT code, RPA@r²SCAN dielectric matrix at one q-point with its ground state (14 atoms, 1 k-point, 1,477 empty bands, 150 eV screening cutoff): 37 s on 16 vCPUs (Intel Xeon).", "Our DFT code, DD-RSH-CAM single point (14 atoms, 4×4×4 k-mesh): 1.7 min on 16 vCPUs (Intel Xeon).", "Our DFT code, r²SCAN single point, 2 runs (14 atoms): 6 s (3×3×3 k-mesh) and 10 s (5×5×5 k-mesh) on 4 vCPUs (AMD EPYC).", "Our DFT code, r²SCAN single point with band energies, 2 runs (14 atoms, 4×4×4 k-mesh): 10 s (bands at 2 k-points) and 20 s (bands at 32 k-points) on 4 vCPUs (AMD EPYC).", "Our DFT code, HSE06 single point (14 atoms, 4×4×4 k-mesh): 33 s on 16 vCPUs (AMD EPYC 9R45).", "Our DFT code, r²SCAN single point with band energies (14 atoms, 4×4×4 k-mesh, bands at 4 k-points): 5 s on 4 vCPUs (AMD EPYC 9R45).", "Our DFT code, r²SCAN DFPT Γ-point phonons, permittivity and Born charges with their ground state (14 atoms, 4×4×4 k-mesh, 6×6×6 k-mesh for the density and further k-points of its own for the field's response): 2.4 min on 4 vCPUs (Intel Xeon 6975P-C).", "pydefect, finite-size charge corrections, 7 runs: 2 to 3 s each on 4 vCPUs, summing to 18 s.", "Its runs, timed or not, include those on the perfect crystal, and the semilocal search for the defect's structures."]}}